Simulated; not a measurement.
{"formula": "KZn(BH4)Cl2", "space_group": "P2_1/m", "property": "infrared spectrum", "method": {"name": "r²SCAN, from the harmonic vibrations at Γ and the Born charges", "program": "dft", "known_error": "In our tests of r²SCAN on 200 measured infrared and Raman lines of 41 crystals, half of the frequencies were within 1.6% and nine in ten within 7%, soft ones worst, but no intensity was compared with a measurement."}, "notes": ["By symmetry, the optical modes are 17Ag + 10Bg, seen in Raman spectra alone; and 9Au + 15Bu, seen in infrared spectra alone.", "Only a few kinds of bond are examined in naming a mode's motion, so it may also stretch others.", "The lines are at their harmonic, transverse frequencies, and a negative one is imaginary. Stability away from Γ wasn't calculated. Intensities are areas, averaged over directions and for a mole of the formula as it's written. A relative one has the largest as 100, and is null where symmetry forbids the line. Brackets give the direction of the field that is absorbed. Only the main shares of the kinetic energy are given.", "Harmonic stretches of bonds to H lie several per cent above the real ones.", "The remaining notes are on the crystal's structure and ground state.", "The gap in r²SCAN is typically 20 to 30% too narrow, by our tests."], "caution": "Some of these results are doubtful; see the notes after them.", "values": {"infrared_active_lines": 24, "strongest_line_cm-1": null, "as_calculated_for_the_unstable_structure": {"strongest_line_cm-1": 2191, "its_intensity_km_per_mol": 278, "total_intensity_km_per_mol": 1786, "highest_polar_longitudinal_frequency_cm-1": 2559, "lines": [{"frequency_cm-1": -69, "symmetry": "Au (∥ b)", "relative_intensity": 40, "raman_active": false, "kinetic_energy": "Cl 51%, Zn 40%"}, {"frequency_cm-1": -46, "symmetry": "Bg", "relative_intensity": null, "raman_active": true, "kinetic_energy": "Zn 93%"}, {"frequency_cm-1": 35, "symmetry": "Au (∥ b)", "relative_intensity": 3, "raman_active": false, "kinetic_energy": "K 40%, Zn 18%, B 16%"}, {"frequency_cm-1": 53, "symmetry": "Bg", "relative_intensity": null, "raman_active": true, "kinetic_energy": "K 68%, Cl 26%"}, {"frequency_cm-1": 57, "symmetry": "Ag", "relative_intensity": null, "raman_active": true, "kinetic_energy": "K 40%, Zn 31%, Cl 22%"}, {"frequency_cm-1": 60, "symmetry": "Ag", "relative_intensity": null, "raman_active": true, "kinetic_energy": "Cl 38%, K 34%, Zn 23%"}, {"frequency_cm-1": 69, "symmetry": "Bu (⊥ b)", "relative_intensity": 6, "raman_active": false, "kinetic_energy": "K 50%, Cl 29%, Zn 16%"}, {"frequency_cm-1": 70, "symmetry": "Ag", "relative_intensity": null, "raman_active": true, "kinetic_energy": "K 35%, Cl 30%, Zn 25%"}, {"frequency_cm-1": 89, "symmetry": "Bu (⊥ b)", "relative_intensity": 12, "raman_active": false, "kinetic_energy": "Cl 57%, K 40%"}, {"frequency_cm-1": 95, "symmetry": "Ag", "relative_intensity": null, "raman_active": true, "kinetic_energy": "Cl 82%, K 17%"}, {"frequency_cm-1": 109, "symmetry": "Bg", "relative_intensity": null, "raman_active": true, "kinetic_energy": "B 56%, H 23%, Cl 21%", "motion": "shifts BH₄ groups"}, {"frequency_cm-1": 111, "symmetry": "Au (∥ b)", "relative_intensity": 4, "raman_active": false, "kinetic_energy": "K 29%, B 27%, Cl 24%"}, {"frequency_cm-1": 128, "symmetry": "Ag", "relative_intensity": null, "raman_active": true, "kinetic_energy": "Cl 72%"}, {"frequency_cm-1": 128, "symmetry": "Bg", "relative_intensity": null, "raman_active": true, "kinetic_energy": "Cl 57%, K 30%"}, {"frequency_cm-1": 129, "symmetry": "Bu (⊥ b)", "relative_intensity": 3, "raman_active": false, "kinetic_energy": "K 47%, Cl 20%, Zn 19%"}, {"frequency_cm-1": 135, "symmetry": "Au (∥ b)", "relative_intensity": 11, "raman_active": false, "kinetic_energy": "Cl 55%, H 16%, B 16%"}, {"frequency_cm-1": 136, "symmetry": "Bu (⊥ b)", "relative_intensity": 17, "raman_active": false, "kinetic_energy": "Cl 69%, K 19%"}, {"frequency_cm-1": 142, "symmetry": "Ag", "relative_intensity": null, "raman_active": true, "kinetic_energy": "K 62%, Zn 26%"}, {"frequency_cm-1": 160, "symmetry": "Au (∥ b)", "relative_intensity": 0, "raman_active": false, "kinetic_energy": "H 78%, Cl 19%", "motion": "turns BH₄ groups"}, {"frequency_cm-1": 163, "symmetry": "Bg", "relative_intensity": null, "raman_active": true, "kinetic_energy": "H 89%", "motion": "turns BH₄ groups"}, {"frequency_cm-1": 172, "symmetry": "Bu (⊥ b)", "relative_intensity": 18, "raman_active": false, "kinetic_energy": "B 50%, Zn 20%, H 19%", "motion": "shifts BH₄ groups"}, {"frequency_cm-1": 174, "symmetry": "Ag", "relative_intensity": null, "raman_active": true, "kinetic_energy": "B 58%, H 22%, Zn 17%", "motion": "shifts BH₄ groups"}, {"frequency_cm-1": 187, "symmetry": "Bg", "relative_intensity": null, "raman_active": true, "kinetic_energy": "Cl 83%"}, {"frequency_cm-1": 294, "symmetry": "Ag", "relative_intensity": null, "raman_active": true, "kinetic_energy": "Cl 78%, Zn 18%"}, {"frequency_cm-1": 307, "symmetry": "Bu (⊥ b)", "relative_intensity": 16, "raman_active": false, "kinetic_energy": "Cl 77%, Zn 21%"}, {"frequency_cm-1": 311, "symmetry": "Bu (⊥ b)", "relative_intensity": 34, "raman_active": false, "kinetic_energy": "Cl 63%, Zn 33%"}, {"frequency_cm-1": 317, "symmetry": "Ag", "relative_intensity": null, "raman_active": true, "kinetic_energy": "Cl 66%, Zn 31%"}, {"frequency_cm-1": 387, "symmetry": "Ag", "relative_intensity": null, "raman_active": true, "kinetic_energy": "H 90%", "motion": "turns BH₄ groups"}, {"frequency_cm-1": 389, "symmetry": "Bu (⊥ b)", "relative_intensity": 6, "raman_active": false, "kinetic_energy": "H 89%", "motion": "turns BH₄ groups"}, {"frequency_cm-1": 442, "symmetry": "Bu (⊥ b)", "relative_intensity": 46, "raman_active": false, "kinetic_energy": "B 60%, H 29%", "motion": "shifts BH₄ groups"}, {"frequency_cm-1": 448, "symmetry": "Ag", "relative_intensity": null, "raman_active": true, "kinetic_energy": "B 60%, H 27%", "motion": "shifts BH₄ groups"}, {"frequency_cm-1": 560, "symmetry": "Au (∥ b)", "relative_intensity": 0, "raman_active": false, "kinetic_energy": "H 89%", "motion": "turns BH₄ groups"}, {"frequency_cm-1": 562, "symmetry": "Bg", "relative_intensity": null, "raman_active": true, "kinetic_energy": "H 89%", "motion": "turns BH₄ groups"}, {"frequency_cm-1": 977, "symmetry": "Ag", "relative_intensity": null, "raman_active": true, "kinetic_energy": "H 84%, B 16%", "motion": "bends BH₄ groups"}, {"frequency_cm-1": 978, "symmetry": "Bu (⊥ b)", "relative_intensity": 0, "raman_active": false, "kinetic_energy": "H 84%, B 16%", "motion": "bends BH₄ groups"}, {"frequency_cm-1": 1152, "symmetry": "Au (∥ b)", "relative_intensity": 1, "raman_active": false, "kinetic_energy": "H 97%", "motion": "bends BH₄ groups"}, {"frequency_cm-1": 1155, "symmetry": "Bg", "relative_intensity": null, "raman_active": true, "kinetic_energy": "H 97%", "motion": "bends BH₄ groups"}, {"frequency_cm-1": 1173, "symmetry": "Bu (⊥ b)", "relative_intensity": 57, "raman_active": false, "kinetic_energy": "H 87%", "motion": "bends BH₄ groups"}, {"frequency_cm-1": 1174, "symmetry": "Ag", "relative_intensity": null, "raman_active": true, "kinetic_energy": "H 87%", "motion": "bends BH₄ groups"}, {"frequency_cm-1": 1226, "symmetry": "Au (∥ b)", "relative_intensity": 5, "raman_active": false, "kinetic_energy": "H 94%", "motion": "bends BH₄ groups"}, {"frequency_cm-1": 1227, "symmetry": "Bg", "relative_intensity": null, "raman_active": true, "kinetic_energy": "H 94%", "motion": "bends BH₄ groups"}, {"frequency_cm-1": 1417, "symmetry": "Ag", "relative_intensity": null, "raman_active": true, "kinetic_energy": "H 98%", "motion": "bends BH₄ groups"}, {"frequency_cm-1": 1417, "symmetry": "Bu (⊥ b)", "relative_intensity": 23, "raman_active": false, "kinetic_energy": "H 98%", "motion": "bends BH₄ groups"}, {"frequency_cm-1": 2191, "symmetry": "Bu (⊥ b)", "relative_intensity": 100, "raman_active": false, "kinetic_energy": "H 97%", "motion": "stretches B–H"}, {"frequency_cm-1": 2195, "symmetry": "Ag", "relative_intensity": null, "raman_active": true, "kinetic_energy": "H 97%", "motion": "stretches B–H"}, {"frequency_cm-1": 2218, "symmetry": "Bg", "relative_intensity": null, "raman_active": true, "kinetic_energy": "H 91%", "motion": "stretches B–H antisymmetrically"}, {"frequency_cm-1": 2219, "symmetry": "Au (∥ b)", "relative_intensity": 65, "raman_active": false, "kinetic_energy": "H 91%", "motion": "stretches B–H antisymmetrically"}, {"frequency_cm-1": 2488, "symmetry": "Bu (⊥ b)", "relative_intensity": 98, "raman_active": false, "kinetic_energy": "H 95%", "motion": "stretches B–H"}, {"frequency_cm-1": 2489, "symmetry": "Ag", "relative_intensity": null, "raman_active": true, "kinetic_energy": "H 95%", "motion": "stretches B–H"}, {"frequency_cm-1": 2554, "symmetry": "Bu (⊥ b)", "relative_intensity": 78, "raman_active": false, "kinetic_energy": "H 89%", "motion": "stretches B–H antisymmetrically"}, {"frequency_cm-1": 2560, "symmetry": "Ag", "relative_intensity": null, "raman_active": true, "kinetic_energy": "H 89%", "motion": "stretches B–H antisymmetrically"}]}}, "structure": {"cell": {"a": 6.414, "b": 6.007, "c": 8.331, "beta": 103.99}, "sites": [["K", "2e", 0.0031, 0.25, 0.2756], ["Zn", "2e", 0.4917, 0.25, 0.6681], ["B", "2e", 0.7196, 0.25, 0.9087], ["H", "2e", 0.6386, 0.25, 0.0247], ["H", "2e", 0.9125, 0.25, 0.9356], ["H", "4f", 0.3414, 0.5761, 0.1722], ["Cl", "2e", 0.1441, 0.25, 0.6645], ["Cl", "2e", 0.5571, 0.25, 0.4162]], "relaxed_in": "r²SCAN", "starting_structure": "a calculated one from the Materials Project"}, "ground_state": {"method": "r²SCAN", "program": "dft", "energy_above_hull_meV_per_atom": 25, "magnetic_order": "none"}, "notes_on_the_results": {"notes": ["The second strongest line, at 2488 cm⁻¹, is 98% as strong as the strongest, so a small error could make them change places. No line or strength counts as a value, since the structure is unstable.", "The Born charges, as means over directions and each element's atoms, are 1.20 for K, 1.78 for Zn, 0.19 for B, −0.27 for H and −1.05 for Cl. A line's dipole needn't follow from the mean Born charges, since their principal values run from −1.38 to −0.70 for Cl.", "An imaginary frequency means that in r²SCAN the crystal would distort along that vibration. Moving the atoms along the vibration at 69i cm⁻¹ would lower the space group to P2_1."]}, "run_times": {"this_property": ["r²SCAN DFPT Γ-point phonons, permittivity and Born charges with their ground state (18 atoms, 36 k-points, further k-points of its own for the field's response): 24 s on 16 vCPUs (AMD EPYC)."]}}